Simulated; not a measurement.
{"formula": "KTl2MgF5", "space_group": "Immm", "property": "orbital make-up of the electronic states", "method": {"name": "r²SCAN, with Löwdin's projections of the states", "program": "our DFT code", "known_error": "In our tests on 61 crystals, our DFT code and VASP agreed within 0.05 eV on a centre and 1 point on a share nine times in ten, but another choice of orbitals often changes a share by 10 to 60% of itself, and typically moves a centre by 0.1 eV, or by 0.3 for an early metal's d and 0.7 for a metal's p."}, "notes": ["Our DFT code projects the states on free atoms' orbitals, made orthogonal by Löwdin's method, and our own script averages over energy, so counts and shares are approximate.", "A shell's centre is the mean energy of the middle 80% of its filled states, over all its element's atoms, and its marks are the means around their 10% and 90% points. Its count includes its share of the bonds, so a formally empty shell has one too.", "What a shell has below the lowest energy that is counted, as in the 2s bands of N, O and F, is left out, so its count can be short.", "Energies are from the valence-band top, and states are counted down to −12 eV, or −17 for K 3p and Tl 6s. A shell may have gaps between its marks, so its centre is a mean and needn't be a level. Weight in a distant band can pull a mark far out, and the centre too.", "The shares of the highest filled and the lowest empty state are means over any states that are degenerate with them. Those within 0.3 eV can differ, since a flatter band nearby can outweigh that state.", "The rest of the states lies in shells that aren't named, such as most elements' outer s, or in no orbital, as between the atoms. Most metals' empty p shells aren't projected on, so their neighbours' counts and shares take in part of that weight.", "These states are calculated without spin–orbit coupling, which would split Tl 6p.", "The remaining notes are on the crystal's structure and ground state.", "Without spin–orbit coupling, the gap in r²SCAN of a halide of Tl or Pb is typically about 10% too narrow.", "With spin–orbit coupling a gap in r²SCAN is usually too narrow, so it needn't be nearer the real one than the gap without."], "structure": {"cell": {"a": 3.884, "b": 6.016, "c": 13.283}, "sites": [["K", "2a", 0, 0, 0], ["Tl", "4j", 0.5, 0, 0.292], ["Mg", "2c", 0.5, 0.5, 0], ["F", "2d", 0.5, 0, 0.5], ["F", "8l", 0, 0.232, 0.3928]], "relaxed_in": "r²SCAN", "starting_structure": "a calculated one from the Alexandria database"}, "values": {"filled_shells": {"K 3p": {"electrons_per_atom": 6.0, "centre_eV": -11.0, "lower_mark_eV": -11.1, "upper_mark_eV": -10.9}, "Tl 6s": {"electrons_per_atom": 1.8, "centre_eV": -2.25, "lower_mark_eV": -4.6, "upper_mark_eV": -0.1}, "Tl 6p": {"electrons_per_atom": 0.5, "centre_eV": -2.79, "lower_mark_eV": -4.6, "upper_mark_eV": -1.0}, "F 2p": {"electrons_per_atom": 5.7, "centre_eV": -2.25, "lower_mark_eV": -3.9, "upper_mark_eV": -1.1}}, "shares_within_0.3_eV_of_the_valence_band_top_percent": {"Tl 6s": 49, "F 2p": 47, "Tl 6p": 3, "the rest": 1}, "shares_within_0.3_eV_of_the_conduction_band_bottom_percent": {"Tl 6p": 79, "F 2p": 13, "Tl 6s": 1, "the rest": 6}, "shares_of_the_highest_filled_state_percent": {"Tl 6s": 62, "F 2p": 36, "Tl 6p": 1, "the rest": 1}, "shares_of_the_lowest_empty_state_percent": {"Tl 6p": 80, "F 2p": 13, "the rest": 7}}, "ground_state": {"method": "r²SCAN", "program": "our DFT code", "energy_above_hull_meV_per_atom": 55, "magnetic_order": "none"}, "notes_on_the_results": {"notes": ["The highest energy at which K 3p holds most of the states is −10.82 eV, and the next band begins 1.60 eV above that."]}, "run_times": {"this_property": ["Our DFT code, r²SCAN single point with density of states (9 atoms, 7×7×7 k-mesh, 15×15×15 k-mesh for the density of states): 33 s on 16 vCPUs (Intel Xeon)."]}}